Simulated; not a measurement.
{"formula": "NdRh2Si2", "space_group": "I4/mmm", "property": "surface energy and work function", "of": {"face": "(1 0 1)", "termination": "half a plane of Nd, with Rh at 0.95 Å beneath it as cut"}, "method": {"name": "r²SCAN on a slab", "program": "our DFT code", "known_error": "In our r²SCAN tests, work functions were 0.2 eV too low on average and up to 0.7 (37 faces of 16 crystals), and five elements' mean surface energies within 21% of measurement; compounds' are untested."}, "notes": ["The surface stress is rough: in our test on one face of a metal, it went from 0.8 to 1.9 N/m with the mesh and the thickness.", "The cut leaves half of one plane on each side, and a face that ends in a whole plane can have very different values.", "The cut breaks 17.9 Nd–Rh (3.26 Å), 17.9 Nd–Si (3.16 Å), 8.9 Rh–Rh (2.89 Å) and 8.9 Rh–Si (2.40 Å) bonds per nm², for the two new faces together.", "The slab is bare and stoichiometric. A learned potential (PET-OMat) chose its cut and starting positions, from which r²SCAN relaxed it. A reconstruction may have been missed, and no other thickness was tried.", "The remaining notes are on the crystal's structure and ground state.", "Nd is calculated as trivalent, with its 4f electrons held in the core, so their moment and levels are left out. Its PAW file is pslibrary's, regenerated with an added f projector that was set by agreement with VASP."], "structure": {"cell": {"a": 4.089, "c": 10.144}, "sites": [["Nd", "2a", 0, 0, 0], ["Rh", "4d", 0, 0.5, 0.25], ["Si", "4e", 0, 0, 0.3741]], "relaxed_in": "r²SCAN", "starting_structure": "a measured one from the Crystallography Open Database", "slab": {"atoms": 40, "thickness_A": 15.2, "surface_cell": {"a": 5.84, "b": 8.18, "gamma": 69.5}}}, "values": {"surface_energy_J_per_m2": 1.94, "work_function_eV": 2.91, "tensile_surface_stress_averaged_over_directions_N_per_m": 1.0, "outer_atoms_move_out_from_slab_middle_A": {"Nd": -0.18}}, "ground_state": {"method": "r²SCAN", "program": "our DFT code", "energy_above_hull_meV_per_atom": 0, "magnetic_order_without_4f_moments": "none"}, "notes_on_the_results": {"notes": ["Another cut of this face gives 1.9 J/m²."]}, "run_times": {"this_property": ["The learned potential PET-OMat, first guess at the structure, which DFT may not use (5 atoms): 8 s on 4 vCPUs (Intel Xeon).", "The learned potential PET-OMat, screening and relaxations of candidate slabs, 3 runs (at most 112 atoms): from 41 s (1 face) to 1.9 min (13 faces) on 16 vCPUs (AMD EPYC), summing to 3.5 min.", "Our DFT code, r²SCAN relaxation in a fixed cell, 5 runs (cell with vacuum): from 17 s (15 atoms, 81 k-points, 5 steps) to 78 s (40 atoms, 35 k-points, 6 steps) on 16 vCPUs (AMD EPYC), summing to 3.6 min.", "Our DFT code, r²SCAN single point, 4 runs: from 35 s (5 atoms, 2,548 k-points) to 71 s (5 atoms, 2,450 k-points) on 4 vCPUs (AMD EPYC), summing to 3.5 min.", "Our DFT code, r²SCAN single point, 6 runs: from 33 s (10 atoms, 1,260 k-points) to 83 s (30 atoms, 98 k-points, cell with vacuum) on 16 vCPUs (AMD EPYC), summing to 5.1 min.", "Together these used 3.5 vCPU-hours.", "These runs were for 5 cuts of its faces together."]}}